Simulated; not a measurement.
{"material": "amorphous SiO₂/largely crystalline HfO₂ with an oxide layer of 75% Be and 25% Th", "family": "dipole layers between amorphous silica and largely crystalline hafnia", "design": {"dopant": "Be", "codopant": "Th", "share": 25}, "added_cations_1e14_per_cm2": {"Be": 5.44, "Th": 1.81}, "method": "Learned potentials made this structure. NEP89 quenched the two films, and PET-MAD relaxed them, and then, with every mass set to 25 u, melted the middle of the stack at 5000 K, held it at 3200 K for 4.5 ps, cooled it to 1400 K in 9 ps and then to 100 K, and relaxed it. r²SCAN at 500 eV (PAW, Γ point, dipole correction) then relaxed it for up to 12 steps, towards 0.12 eV/Å. Atoms tagged 0 stayed where the potentials put them, and those tagged 2 moved as one body. The undoped stacks' and crystalline oxides' values were calculated beforehand in the DFT code, with the same PAW files. A threshold shift is the vacuum step of a blank, which is the same stack with a layer of HfO₂, less this stack's.", "check_against_measurements": "This method missed its check: for six elements, differences between mean shifts were 0.32 V off, where 0.25 was allowed and predicting no change gives 0.44. That supports a large change's direction, and not its size. The other quantities are unchecked. No measured shift was compared for Be. No measured shift was compared for Th.", "limits": "There is no silicon channel, gate metal or fixed charge, and the layer was put at the interface by hand. The potentials have no explicit long-range electrostatics. PET-MAD's energies favour large dipoles more than r²SCAN's do, so it probably exaggerates differences between layers. The slab's free faces can set its gap. The melt's height is fixed by an assumed volume for each oxide, which the added thickness mostly repeats.", "note": "This is one small glass. Its step scatters from glass to glass by 0.6 to 1.2 V, depending on the layer, so only the mean of many is a prediction. A state's shares are as the DFT code divides it among the atoms, and another division would give other shares.", "zero_of_the_shifts": "The blank only adds HfO₂ to HfO₂, which should shift nothing, yet its vacuum step lies 0.26 ± 0.05 V from that of the stack with no layer, for an unknown cause. So the zero of these shifts is unsure by about that much, and those from the blank were mostly more negative than the measured ones. This layer's mean shift is negative from the blank and positive from the stack with no layer, so the calculation doesn't show which way it moves a threshold.", "threshold_shift_of_all_cells_V": {"mean": -0.109, "standard_error": 0.065, "cells": 127, "mean_from_the_stack_with_no_layer": 0.157}, "r2SCAN": {"vacuum_step_hafnia_less_silica_eV": -1.207, "slab_gap_eV": 4.397, "highest_filled_state_shares": {"O": 0.87, "Si": 0.01, "Hf": 0.01, "Th": 0.08, "Be": 0.02}, "lowest_empty_state_shares": {"O": 0.4, "Si": 0.0, "Hf": 0.59, "Th": 0.01, "Be": 0.0}, "threshold_shift_V": -0.132, "largest_force_left_eV_per_angstrom": 0.073, "dopants": {"Be": {"effective_coordination_number": 3.16, "oxygen_bond_angstrom": 1.6, "share_of_its_oxygens_on_Si": 0.56, "share_of_its_oxygens_on_Hf": 0.39}, "Th": {"effective_coordination_number": 5.34, "oxygen_bond_angstrom": 2.333, "share_of_its_oxygens_on_Si": 0.58, "share_of_its_oxygens_on_Hf": 0.25}}, "Si_O_Si_bridges": 40, "oxygens_on_one_Si": 16, "O_O_bonds": 0}, "structure_from_the_learned_potentials": {"cell_angstrom": [10.5, 10.5, 28.0], "elements": "O Si O O O O Si O O O Si O O O Si O O Si O Si O Si O O O Si O Si Si O Si Si O O O O Si O O O O O Si O O O O O Si Si Si Si O O O O O O O O Si O O Si Si Si O O Si O Si O Hf O O O Hf Hf Hf O O O Hf Hf O O O Hf Hf O O Hf O O O O Hf O O Hf Hf Hf O O O O O O Hf O Hf O O O O O Hf O Hf Hf O Hf O Hf O O O O O O Hf O Hf O O O O O Hf Hf O O O O Th O O O Be O O O Be Be Th O O O Be O Be Be", "tags": "101011110110010110111010100010111101110000100001001010100100000101101100222222211122122112121111122112221122211121212121212121212211221212111211111111111111111111", "positions_angstrom": [[7.652, 4.508, 14.742], [9.276, 6.598, 8.766], [1.74, 9.31, 14.437], [2.996, 5.014, 5.049], [7.181, 3.023, 10.462], [7.872, 8.348, 11.536], [3.16, 4.42, 16.086], [9.007, 1.21, 10.902], [1.563, 6.036, 6.78], [8.736, 6.261, 10.243], [10.43, 0.94, 11.647], [9.256, 2.443, 7.334], [2.486, 1.594, 8.774], [6.782, 9.805, 13.311], [8.118, 1.306, 7.223], [6.667, 0.335, 10.92], [3.139, 5.355, 12.607], [5.619, 5.34, 8.32], [2.578, 8.625, 11.238], [3.756, 9.564, 10.563], [0.174, 1.56, 13.152], [3.418, 9.474, 7.303], [4.985, 2.9, 11.683], [8.483, 7.932, 8.248], [5.175, 8.865, 11.17], [4.455, 5.193, 5.752], [5.246, 6.572, 5.39], [1.819, 4.564, 6.117], [8.255, 3.111, 15.373], [4.248, 5.209, 7.41], [4.078, 1.705, 12.287], [1.594, 2.704, 9.62], [2.766, 3.05, 15.392], [2.296, 3.844, 10.571], [0.328, 7.123, 8.713], [8.862, 6.111, 12.904], [6.632, 9.428, 11.715], [0.76, 4.422, 12.892], [0.644, 3.569, 8.621], [4.739, 2.2, 7.466], [10.146, 8.079, 6.339], [4.772, 8.794, 6.728], [8.966, 7.151, 11.582], [6.522, 4.073, 7.801], [7.016, 1.912, 6.189], [3.622, 9.763, 8.906], [6.17, 6.789, 7.848], [3.724, 0.586, 11.175], [5.922, 2.996, 6.71], [5.887, 7.631, 6.475], [7.587, 1.476, 10.235], [8.675, 8.676, 6.822], [4.453, 0.888, 13.669], [8.685, 10.321, 6.871], [0.889, 1.743, 10.652], [0.257, 4.085, 6.014], [2.465, 3.141, 6.638], [0.081, 7.348, 11.754], [2.119, 8.528, 7.156], [7.323, 1.287, 8.637], [10.026, 3.853, 7.467], [3.101, 0.407, 6.57], [5.366, 3.873, 5.45], [6.024, 3.972, 11.046], [0.922, 7.451, 7.219], [7.972, 4.692, 13.138], [6.628, 4.886, 12.257], [9.201, 5.213, 7.867], [2.246, 4.083, 12.202], [5.462, 5.033, 9.918], [3.167, 1.871, 7.318], [7.318, 8.254, 5.985], [9.537, 2.476, 21.421], [8.182, 9.48, 22.882], [2.931, 5.976, 22.891], [8.182, 5.976, 22.883], [9.55, 5.975, 21.414], [6.88, 4.224, 22.52], [9.55, 9.477, 21.413], [9.203, 6.023, 19.336], [6.151, 10.025, 15.691], [8.767, 0.494, 17.077], [1.635, 7.726, 22.521], [6.887, 7.727, 22.513], [1.5, 6.042, 19.232], [8.123, 0.74, 20.931], [5.732, 2.478, 22.949], [10.203, 2.333, 17.356], [7.789, 7.642, 18.759], [2.874, 4.218, 20.94], [2.744, 2.565, 12.772], [1.627, 0.728, 22.528], [0.749, 6.961, 14.227], [3.952, 9.559, 19.258], [6.726, 2.683, 19.3], [4.473, 8.739, 14.162], [7.968, 10.382, 15.049], [0.479, 2.476, 22.951], [5.402, 4.224, 21.136], [5.053, 6.206, 17.402], [2.71, 4.259, 18.859], [4.297, 5.976, 21.419], [0.154, 4.224, 21.138], [5.742, 5.981, 22.941], [3.491, 0.286, 16.898], [9.278, 2.255, 19.193], [2.886, 7.728, 20.937], [5.401, 0.73, 21.137], [4.285, 2.478, 21.428], [0.906, 0.707, 16.883], [2.59, 0.76, 18.637], [3.983, 2.43, 19.279], [5.743, 9.475, 22.943], [6.363, 7.736, 17.214], [5.412, 7.728, 21.125], [1.513, 2.602, 18.502], [6.88, 0.729, 22.52], [5.837, 0.959, 17.925], [4.297, 9.478, 21.421], [10.325, 9.414, 17.471], [2.923, 2.479, 22.909], [2.563, 7.914, 18.837], [8.124, 4.217, 20.932], [8.06, 4.15, 18.794], [0.49, 5.98, 22.945], [1.398, 9.655, 18.934], [2.931, 9.479, 22.893], [9.893, 4.307, 17.695], [0.153, 0.731, 21.138], [2.872, 0.74, 20.942], [5.233, 9.535, 17.486], [6.727, 9.416, 18.974], [1.629, 4.223, 22.528], [8.174, 2.478, 22.9], [9.196, 7.602, 17.353], [0.164, 7.727, 21.128], [1.881, 4.969, 16.972], [8.137, 7.728, 20.927], [7.652, 0.769, 18.866], [0.15, 6.129, 17.774], [9.237, 9.461, 19.205], [0.489, 9.474, 22.944], [9.913, 2.956, 15.321], [1.185, 7.839, 17.257], [2.305, 0.897, 14.876], [0.207, 9.882, 11.667], [6.771, 5.658, 18.47], [4.213, 4.16, 17.37], [0.169, 6.052, 13.101], [7.914, 3.078, 16.961], [3.964, 5.718, 15.48], [8.885, 3.462, 12.795], [5.408, 2.226, 18.65], [10.249, 3.081, 13.401], [3.08, 7.312, 13.752], [9.709, 9.277, 15.271], [4.058, 6.033, 19.192], [3.873, 7.858, 17.307], [1.004, 8.655, 11.414], [7.695, 1.757, 14.687], [5.374, 9.996, 14.195], [0.421, 8.482, 14.615]]}, "structure_after_r2SCAN": {"cell_angstrom": [10.5, 10.5, 28.0], "elements": "O Si O O O O Si O O O Si O O O Si O O Si O Si O Si O O O Si O Si Si O Si Si O O O O Si O O O O O Si O O O O O Si Si Si Si O O O O O O O O Si O O Si Si Si O O Si O Si O Hf O O O Hf Hf Hf O O O Hf Hf O O O Hf Hf O O Hf O O O O Hf O O Hf Hf Hf O O O O O O Hf O Hf O O O O O Hf O Hf Hf O Hf O Hf O O O O O O Hf O Hf O O O O O Hf Hf O O O O Th O O O Be O O O Be Be Th O O O Be O Be Be", "tags": "101011110110010110111010100010111101110000100001001010100100000101101100222222211122122112121111122112221122211121212121212121212211221212111211111111111111111111", "positions_angstrom": [[7.348, 4.686, 14.578], [9.276, 6.598, 8.766], [1.461, 9.42, 14.23], [2.996, 5.014, 5.049], [6.964, 3.048, 10.418], [7.714, 8.41, 11.436], [2.706, 4.629, 15.866], [8.816, 1.326, 10.971], [1.563, 6.036, 6.78], [8.666, 6.285, 10.218], [10.26, 1.035, 11.614], [9.256, 2.443, 7.334], [2.486, 1.594, 8.774], [6.544, 9.857, 13.215], [8.118, 1.306, 7.223], [6.495, 0.354, 10.83], [2.95, 5.442, 12.519], [5.619, 5.34, 8.32], [2.395, 8.75, 11.188], [3.627, 9.63, 10.543], [-0.01, 1.706, 13.095], [3.418, 9.474, 7.303], [4.825, 2.983, 11.722], [8.483, 7.932, 8.248], [5.0, 8.882, 11.141], [4.455, 5.193, 5.752], [5.246, 6.572, 5.39], [1.819, 4.564, 6.117], [7.869, 3.244, 15.155], [4.248, 5.209, 7.41], [3.897, 1.779, 12.261], [1.554, 2.682, 9.61], [2.305, 3.252, 15.204], [2.189, 3.85, 10.556], [0.328, 7.123, 8.713], [8.702, 6.251, 12.845], [6.456, 9.46, 11.638], [0.574, 4.512, 12.851], [0.644, 3.569, 8.621], [4.739, 2.2, 7.466], [10.146, 8.079, 6.339], [4.772, 8.794, 6.728], [8.847, 7.254, 11.511], [6.522, 4.073, 7.801], [7.016, 1.912, 6.189], [3.622, 9.763, 8.906], [6.17, 6.789, 7.848], [3.596, 0.662, 11.126], [5.922, 2.996, 6.71], [5.887, 7.631, 6.475], [7.431, 1.522, 10.227], [8.675, 8.676, 6.822], [4.206, 0.95, 13.628], [8.685, 10.321, 6.871], [0.748, 1.716, 10.558], [0.257, 4.085, 6.014], [2.465, 3.141, 6.638], [-0.05, 7.473, 11.668], [2.119, 8.528, 7.156], [7.323, 1.287, 8.637], [10.026, 3.853, 7.467], [3.101, 0.407, 6.57], [5.366, 3.873, 5.45], [5.843, 4.02, 11.016], [0.922, 7.451, 7.219], [7.776, 4.858, 13.01], [6.457, 5.044, 12.115], [9.201, 5.213, 7.867], [2.067, 4.162, 12.168], [5.297, 5.05, 9.872], [3.167, 1.871, 7.318], [7.318, 8.254, 5.985], [8.966, 2.74, 21.153], [7.611, 9.744, 22.614], [2.36, 6.24, 22.623], [7.61, 6.239, 22.615], [8.978, 6.238, 21.146], [6.309, 4.487, 22.252], [8.978, 9.741, 21.145], [8.681, 6.274, 19.058], [5.86, 10.249, 15.554], [8.347, 0.702, 16.85], [1.064, 7.989, 22.253], [6.316, 7.99, 22.245], [0.96, 6.287, 18.956], [7.552, 1.004, 20.663], [5.161, 2.742, 22.681], [9.764, 2.581, 17.167], [7.29, 7.904, 18.494], [2.302, 4.482, 20.672], [2.541, 2.623, 12.704], [1.056, 0.992, 22.26], [0.462, 7.055, 14.208], [3.436, 9.81, 19.01], [6.192, 2.966, 19.014], [4.258, 8.801, 14.105], [7.665, 10.56, 14.877], [-0.092, 2.74, 22.683], [4.831, 4.487, 20.868], [4.554, 6.448, 17.155], [2.193, 4.515, 18.607], [3.726, 6.24, 21.151], [-0.418, 4.487, 20.87], [5.17, 6.245, 22.673], [3.025, 0.488, 16.682], [8.761, 2.526, 18.96], [2.315, 7.992, 20.669], [4.83, 0.994, 20.869], [3.714, 2.741, 21.16], [0.486, 0.952, 16.708], [2.084, 0.99, 18.41], [3.457, 2.668, 19.024], [5.172, 9.738, 22.675], [5.865, 7.967, 16.986], [4.841, 7.991, 20.857], [0.999, 2.866, 18.311], [6.309, 0.993, 22.252], [5.311, 1.225, 17.668], [3.726, 9.742, 21.153], [9.867, 9.661, 17.276], [2.352, 2.743, 22.641], [2.064, 8.139, 18.571], [7.553, 4.481, 20.664], [7.55, 4.403, 18.524], [-0.081, 6.243, 22.677], [0.896, 9.877, 18.722], [2.36, 9.743, 22.625], [9.378, 4.565, 17.392], [-0.418, 0.994, 20.87], [2.301, 1.004, 20.674], [4.75, 9.775, 17.239], [6.227, 9.69, 18.707], [1.058, 4.487, 22.259], [7.603, 2.742, 22.632], [8.697, 7.874, 17.095], [-0.407, 7.99, 20.86], [1.419, 5.212, 16.718], [7.566, 7.992, 20.659], [7.124, 1.056, 18.583], [-0.36, 6.378, 17.482], [8.717, 9.702, 18.97], [-0.082, 9.737, 22.676], [9.538, 3.123, 15.123], [0.704, 8.088, 17.0], [1.927, 1.044, 14.709], [0.008, 9.978, 11.65], [6.261, 5.884, 18.192], [3.734, 4.379, 17.166], [-0.04, 6.092, 13.111], [7.485, 3.181, 16.731], [3.549, 5.909, 15.271], [8.689, 3.634, 12.66], [4.875, 2.506, 18.366], [9.998, 3.222, 13.366], [2.779, 7.498, 13.553], [9.431, 9.484, 15.071], [3.521, 6.298, 18.937], [3.382, 8.102, 17.055], [0.82, 8.78, 11.345], [7.353, 1.917, 14.397], [5.099, 10.089, 14.099], [0.158, 8.602, 14.531]]}, "run_times": ["melt and quench of 2 cells with the learned potential PET-MAD, 64 runs (162 atoms): 2,350 to 7,315 s each on 4 vCPUs (AMD EPYC, Intel Xeon).", "r²SCAN relaxation, 128 runs (162 atoms): 141 to 1,270 s each on 16 vCPUs (AMD EPYC, Intel Xeon).", "HSE06 single point, 4 runs (162 atoms): 645 to 1,052 s each on 16 vCPUs (AMD EPYC, Intel Xeon)."]}